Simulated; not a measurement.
{"material": "amorphous Sn₂Ta₂O₉ on GaN", "family": "amorphous insulators on GaN and silicon carbide", "design": {"channel": "GaN", "host": "Ta", "guest": "Sn", "share": 0.5, "nitrogen": 0}, "what": "one cell of amorphous Sn₂Ta₂O₉", "formula": "Sn16Ta16O72", "method": "Quenched from the melt with the learned potential PET-MAD, which also gave the vibrations, and relaxed with its cell in r²SCAN (our DFT code). The gap with vibrations is from one snapshot, so its difference from the gap at rest is noisy. A gap is at Γ. It passes over one filled level for every 20 anions, and up to as many empty ones that are spread over fewer than ten atoms. The optical permittivity is from r²SCAN in VASP.", "check_against_measurements": {"summary": "Barriers for holes were compared with 18 photoemission values from three groups, mostly of simple oxides on GaN. A change of insulator within one group's values was 0.63 eV off, against 1.03 eV for predicting no change, but among the metal oxides alone it was hardly better than predicting no change. Barriers for electrons failed the same check (1.6 eV off, no better than no change), and oxynitrides, the interface's own dipole and the other properties are unchecked.", "properties": {"barrier for holes": {"bar": "missed, with an error in a change of 0.63 eV, where 0.5 was allowed and predicting no change gives 1.03", "least_change_taken_as_resolved": "0.65 eV"}}, "failed": {"barrier for electrons": "an error in a change of 1.63 eV, against a bar of 0.50 and 1.60 for predicting no change"}}, "known_limit": "Against 12 measured cases on GaN and SiC, ten of this method's conduction edges were within about 0.8 eV, as often high as low. MgO's was about 3 eV too low, and that of an oxide of Al and Ti 1.5 eV too high. So a change in the barrier for electrons between insulators was no better than predicting none.", "caveats": ["By our own rule, a cell is partly crystallised if its cations' strongest Bragg peak is over half a perfect crystal's. Glassy ones have 0.15 to 0.4 of it, and some lie between.", "The hybrid's gaps of these glasses can miss those of real films by about 2 eV either way. Silica's is 9.9 eV against a measured 8.9 (Afanas'ev and Stesmans, 2000), and MgO's barriers on GaN are 2.3 eV for holes and 0.1 for electrons, against a measured 1.2 and 2.8 (Supardan and colleagues, 2019)."], "quench_ps": 15.0, "partly_crystallised": false, "density_g_cm3": 6.783, "optical_permittivity_zz": 3.983, "gap_ev": {"r2scan": 3.063, "hse06": 4.095, "dielectric_dependent_pbe0": 4.853, "dielectric_dependent_pbe0_with_vibrations": 4.766}, "cations": {"Sn": {"anions_around": 5.75, "median_bond_angstrom": 2.051}, "Ta": {"anions_around": 5.688, "median_bond_angstrom": 1.953}}, "largest_force_left_ev_angstrom": 0.051, "structure_from_learned_potential": {"lattice_angstrom": [[11.349, 0.0, 0.0], [0.0, 11.349, 0.0], [0.0, 0.0, 11.349]], "sites_fractional": [["O", 0.7503, 0.179, 0.3552], ["Sn", 0.4765, 0.3722, 0.4129], ["Ta", 0.7215, 0.0151, 0.3752], ["O", 0.9872, 0.7103, 0.4886], ["Sn", 0.709, 0.0059, 0.066], ["O", 0.1083, 0.8548, 0.3344], ["O", 0.2977, 0.3974, 0.4641], ["Sn", 0.9694, 0.2456, 0.1471], ["O", 0.3188, 0.6721, 0.6835], ["O", 0.2929, 0.4247, 0.713], ["Ta", 0.8366, 0.7889, 0.5165], ["O", 0.5597, 0.6238, 0.3493], ["O", 0.1553, 0.8297, 0.6751], ["O", 0.5229, 0.7291, 0.5754], ["O", 0.2354, 0.2541, 0.2921], ["Ta", 0.5217, 0.77, 0.984], ["O", 0.6367, 0.3688, 0.0797], ["O", 0.3068, 0.1936, 0.6194], ["Ta", 0.042, 0.5534, 0.4567], ["O", 0.293, 0.4559, 0.0718], ["O", 0.1067, 0.2407, 0.4772], ["Sn", 0.741, 0.2761, 0.9699], ["O", 0.1217, 0.0051, 0.5098], ["O", 0.1264, 0.4827, 0.5787], ["O", 0.9254, 0.4752, 0.761], ["O", 0.4782, 0.5112, 0.5237], ["O", 0.0734, 0.2829, 0.7056], ["O", 0.8837, 0.9253, 0.4135], ["O", 0.5044, 0.2329, 0.5061], ["O", 0.6417, 0.1297, 0.9482], ["Ta", 0.2396, 0.7356, 0.8131], ["Ta", 0.4781, 0.4068, 0.072], ["Ta", 0.6255, 0.6161, 0.5178], ["O", 0.1824, 0.5894, 0.8722], ["O", 0.4291, 0.2556, 0.0432], ["O", 0.5209, 0.9264, 0.9391], ["O", 0.0491, 0.9332, 0.1096], ["Ta", 0.7975, 0.3341, 0.4038], ["O", 0.5521, 0.0088, 0.3596], ["Sn", 0.5014, 0.8842, 0.4961], ["O", 0.2102, 0.66, 0.4671], ["O", 0.6324, 0.2187, 0.7116], ["O", 0.287, 0.0286, 0.3162], ["O", 0.9074, 0.4603, 0.4653], ["O", 0.1812, 0.3198, 0.9036], ["Ta", 0.1616, 0.1241, 0.3688], ["Sn", 0.8698, 0.5193, 0.9199], ["O", 0.8894, 0.6989, 0.8978], ["O", 0.7199, 0.4229, 0.8671], ["Ta", 0.4786, 0.1582, 0.6576], ["Sn", 0.4191, 0.9608, 0.2254], ["O", 0.8172, 0.1632, 0.0856], ["Ta", 0.2751, 0.4474, 0.8864], ["Ta", 0.7718, 0.111, 0.6845], ["O", 0.6794, 0.5021, 0.6243], ["Sn", 0.1966, 0.8338, 0.4895], ["O", 0.4265, 0.8172, 0.3399], ["O", 0.4269, 0.389, 0.2445], ["Ta", 0.4469, 0.6708, 0.241], ["O", 0.3839, 0.7332, 0.8936], ["O", 0.8876, 0.3404, 0.266], ["O", 0.0282, 0.1058, 0.2704], ["O", 0.338, 0.9128, 0.5383], ["O", 0.7339, 0.9784, 0.7697], ["Ta", 0.1937, 0.3094, 0.6019], ["Sn", 0.8073, 0.739, 0.0669], ["O", 0.4413, 0.4481, 0.9086], ["O", 0.9223, 0.3493, 0.9871], ["Sn", 0.7826, 0.3904, 0.7021], ["O", 0.6518, 0.7269, 0.8891], ["O", 0.4154, 0.8099, 0.1272], ["Ta", 0.9767, 0.9057, 0.2529], ["Sn", 0.3105, 0.5491, 0.5667], ["O", 0.8423, 0.2264, 0.8155], ["Sn", 0.152, 0.0041, 0.9892], ["Sn", 0.4614, 0.0969, 0.9728], ["Sn", 0.0237, 0.236, 0.8636], ["O", 0.171, 0.8514, 0.9089], ["O", 0.4162, 0.1432, 0.8131], ["O", 0.7968, 0.9772, 0.2223], ["O", 0.7731, 0.6543, 0.4404], ["Sn", 0.7859, 0.8127, 0.8006], ["O", 0.9339, 0.0974, 0.6574], ["O", 0.6511, 0.8139, 0.1112], ["Ta", 0.2308, 0.4157, 0.2306], ["O", 0.9141, 0.8574, 0.6678], ["O", 0.3131, 0.0303, 0.056], ["O", 0.6542, 0.4087, 0.3876], ["O", 0.0991, 0.0648, 0.8243], ["Sn", 0.0526, 0.9756, 0.6757], ["O", 0.1088, 0.5014, 0.3179], ["O", 0.5229, 0.0086, 0.6252], ["O", 0.0527, 0.1524, 0.0194], ["O", 0.8177, 0.8982, 0.9741], ["O", 0.7337, 0.056, 0.5366], ["O", 0.8065, 0.2786, 0.57], ["O", 0.6798, 0.8581, 0.4533], ["O", 0.505, 0.6053, 0.0924], ["O", 0.909, 0.7646, 0.2078], ["O", 0.3151, 0.5829, 0.2644], ["O", 0.7411, 0.731, 0.6459], ["O", 0.8173, 0.5664, 0.0771], ["O", 0.5426, 0.0495, 0.1345], ["O", 0.1056, 0.358, 0.1446]]}, "structure_after_r2scan": {"lattice_angstrom": [[11.205, -0.046, -0.07], [-0.046, 11.419, 0.174], [-0.07, 0.174, 11.38]], "sites_fractional": [["O", 0.7498, 0.1785, 0.3552], ["Sn", 0.4774, 0.3781, 0.4151], ["Ta", 0.7217, 0.0171, 0.3757], ["O", 0.9968, 0.7186, 0.494], ["Sn", 0.7123, 0.0005, 0.0648], ["O", 0.109, 0.8584, 0.3334], ["O", 0.2981, 0.4005, 0.4638], ["Sn", 0.9719, 0.2436, 0.1459], ["O", 0.3081, 0.6673, 0.6876], ["O", 0.2916, 0.4255, 0.7126], ["Ta", 0.8399, 0.7921, 0.5201], ["O", 0.5656, 0.6273, 0.3556], ["O", 0.1529, 0.8317, 0.6802], ["O", 0.5147, 0.7278, 0.5784], ["O", 0.2331, 0.2572, 0.2959], ["Ta", 0.5199, 0.7701, 0.9854], ["O", 0.64, 0.3662, 0.079], ["O", 0.3025, 0.1932, 0.6181], ["Ta", 0.0417, 0.5594, 0.4496], ["O", 0.2956, 0.4568, 0.072], ["O", 0.1016, 0.2375, 0.4765], ["Sn", 0.7413, 0.2741, 0.97], ["O", 0.1179, 0.0044, 0.5109], ["O", 0.122, 0.4813, 0.5713], ["O", 0.9234, 0.4769, 0.7588], ["O", 0.4805, 0.5116, 0.5275], ["O", 0.0727, 0.2852, 0.7054], ["O", 0.8854, 0.9255, 0.4135], ["O", 0.5026, 0.2355, 0.5067], ["O", 0.6434, 0.1271, 0.9463], ["Ta", 0.2347, 0.7344, 0.8159], ["Ta", 0.4783, 0.4009, 0.0734], ["Ta", 0.6276, 0.6237, 0.5245], ["O", 0.1755, 0.5879, 0.8755], ["O", 0.4301, 0.2515, 0.0445], ["O", 0.5166, 0.9264, 0.9373], ["O", 0.0437, 0.9334, 0.1075], ["Ta", 0.7994, 0.3344, 0.4005], ["O", 0.5499, 0.0102, 0.3619], ["Sn", 0.4978, 0.8844, 0.4972], ["O", 0.2147, 0.6604, 0.4643], ["O", 0.6333, 0.2188, 0.7086], ["O", 0.2875, 0.0322, 0.312], ["O", 0.9062, 0.4652, 0.4551], ["O", 0.1815, 0.3223, 0.906], ["Ta", 0.1624, 0.1221, 0.3704], ["Sn", 0.8686, 0.519, 0.9161], ["O", 0.8927, 0.6985, 0.8936], ["O", 0.7173, 0.4201, 0.8638], ["Ta", 0.475, 0.1572, 0.6568], ["Sn", 0.4174, 0.9603, 0.2242], ["O", 0.8195, 0.1603, 0.0858], ["Ta", 0.2749, 0.45, 0.8835], ["Ta", 0.7703, 0.1099, 0.6836], ["O", 0.6826, 0.4996, 0.62], ["Sn", 0.1855, 0.8292, 0.4942], ["O", 0.4287, 0.8169, 0.3383], ["O", 0.4275, 0.387, 0.2456], ["Ta", 0.4521, 0.6727, 0.2421], ["O", 0.3837, 0.7285, 0.893], ["O", 0.8915, 0.3353, 0.2649], ["O", 0.0296, 0.1044, 0.2696], ["O", 0.332, 0.9087, 0.5337], ["O", 0.7301, 0.9766, 0.77], ["Ta", 0.1891, 0.31, 0.5959], ["Sn", 0.8085, 0.7361, 0.0627], ["O", 0.4432, 0.4492, 0.9109], ["O", 0.9227, 0.3489, 0.985], ["Sn", 0.7823, 0.3845, 0.702], ["O", 0.6547, 0.7282, 0.8948], ["O", 0.4162, 0.8108, 0.1266], ["Ta", 0.9731, 0.9039, 0.2508], ["Sn", 0.312, 0.5499, 0.5686], ["O", 0.8423, 0.2252, 0.8153], ["Sn", 0.1511, 0.0021, 0.9894], ["Sn", 0.4624, 0.0955, 0.9727], ["Sn", 0.0251, 0.2367, 0.8638], ["O", 0.1739, 0.8502, 0.9133], ["O", 0.4156, 0.1457, 0.8133], ["O", 0.7969, 0.9764, 0.2243], ["O", 0.7794, 0.6577, 0.4477], ["Sn", 0.7856, 0.8131, 0.8001], ["O", 0.9348, 0.0993, 0.6621], ["O", 0.655, 0.8155, 0.1107], ["Ta", 0.2307, 0.4181, 0.2305], ["O", 0.9139, 0.8595, 0.6697], ["O", 0.3136, 0.0285, 0.0582], ["O", 0.654, 0.4054, 0.3797], ["O", 0.1015, 0.0654, 0.8255], ["Sn", 0.0547, 0.9791, 0.6777], ["O", 0.1095, 0.5058, 0.3145], ["O", 0.5163, 0.0089, 0.625], ["O", 0.0573, 0.1528, 0.0198], ["O", 0.8235, 0.8979, 0.9725], ["O", 0.7358, 0.0535, 0.5375], ["O", 0.8094, 0.28, 0.5676], ["O", 0.6787, 0.8576, 0.459], ["O", 0.5098, 0.6113, 0.0953], ["O", 0.9069, 0.7618, 0.2085], ["O", 0.3204, 0.5823, 0.2643], ["O", 0.7389, 0.7293, 0.6485], ["O", 0.8187, 0.5643, 0.0726], ["O", 0.5459, 0.0449, 0.1336], ["O", 0.1045, 0.3612, 0.1439]]}, "run_times": ["r²SCAN and HSE06 on the channel's crystal in our DFT code (4 atoms): 11 s on 16 vCPUs (Intel Xeon).", "melt, quench and vibrations of the glass with PET-MAD, 6 runs (104 atoms): 1,680 to 3,561 s each on 4 vCPUs (AMD EPYC).", "r²SCAN relaxation of the glass in our DFT code, 6 runs (104 atoms): 320 to 1,345 s each on 16 vCPUs (Intel Xeon).", "levels of the glass in our DFT code, once with HSE06 and twice with dielectric-dependent PBE0, 6 runs (104 atoms): 347 to 1,735 s each on 16 vCPUs (Intel Xeon).", "melt and quench of the insulator on the channel with PET-MAD, 10 runs (281 atoms): 1,075 to 1,643 s each on 16 vCPUs (AMD EPYC).", "r²SCAN relaxation of the stack in our DFT code, 10 runs (371 atoms): 473 to 1,008 s each on 16 vCPUs (Intel Xeon)."]}